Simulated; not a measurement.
{"formula": "Ce2OsRhAs2O2", "space_group": "P-4m2", "property": "magnetic ground state among collinear orders", "method": {"name": "r²SCAN", "program": "dft", "known_error": "On compounds of Ce, Yb and the actinides in our tests, it told rightly whether a magnet has a net moment or is an antiferromagnet in 29 of 41, and gave moments to 30 of 43 that have no magnetic order. Its competing phases and elements may have used any of our builds. Put on one zero, their energies agreed within 0.13 meV per atom in nine of ten, but about one magnetic run in fifty ended in another state."}, "notes": ["The moments are spins alone, and a site's is that within a sphere whose radius is about 0.4 of its atom's shortest bond.", "The values with spin–orbit coupling rest on a further run, with no atom moved and the spins started along c. All the others leave it out. A small change in Ce's spin doesn't show that the coupling matters little.", "The polarisation is averaged over about 0.1 eV.", "r²SCAN leaves the 4f electron of trivalent Ce at the Fermi level, which can make an insulator a metal. A partly filled 4f shell has several states in r²SCAN, and a calculation can end in one that is up to 0.1 eV per atom above the lowest.", "r²SCAN can give a metal moments that are too large, or that the real one lacks, and can choose the wrong order.", "The moment on Ce is the spin alone, without the orbital moment, which opposes the spin and is usually larger."], "caution": "Some of these results are doubtful; see the notes after them.", "values": {"magnetic_order": "ferromagnetic", "kind_of_order_is_decided_in_this_method": false, "net_moment_μB_per_formula_unit": 1.93, "magnetisation_T": 0.16, "site_moments_μB": {"Ce": 0.84}, "spin_polarisation_at_fermi_level_percent": 56, "with_spin_orbit": {"sizes_of_spin_moments_μB": {"Ce": 0.81}, "net_spin_moment_μB_per_formula_unit": 1.77}, "without_it_on_the_same_k_points": {"sizes_of_spin_moments_μB": {"Ce": 0.83}, "net_spin_moment_μB_per_formula_unit": 1.81}, "list_of_orders": [{"order": "parallel spins", "energy_meV_per_magnetic_atom": 0}, {"order": "spins opposed in none of the Ce–Ce pairs at 3.73 Å, none at 4.08 Å and all at 6.69 Å", "energy_meV_per_magnetic_atom": 0.4}, {"order": "spins opposed in half of the Ce–Ce pairs at 3.73 Å, half at 4.08 Å and half at 6.69 Å", "energy_meV_per_magnetic_atom": 1.0}, {"order": "spins opposed in half of the Ce–Ce pairs at 3.73 Å, all at 4.08 Å and half at 6.69 Å", "energy_meV_per_magnetic_atom": 4.1}, {"order": "spins opposed in all of the Ce–Ce pairs at 3.73 Å, none at 4.08 Å and none at 6.69 Å", "energy_meV_per_magnetic_atom": 4.2}]}, "structure": {"cell": {"a": 4.082, "c": 8.401}, "sites": [["Ce", "2g", 0, 0.5, 0.3595], ["Os", "1a", 0, 0, 0], ["Rh", "1b", 0.5, 0.5, 0], ["As", "2g", 0, 0.5, 0.842], ["O", "1c", 0.5, 0.5, 0.5], ["O", "1d", 0, 0, 0.5]], "relaxed_in": "r²SCAN", "starting_structure": "a calculated one from the Open Quantum Materials Database"}, "ground_state": {"method": "r²SCAN", "program": "dft", "energy_above_hull_meV_per_atom": 0}, "notes_on_the_results": {"notes": ["By their coarse meshes of k-points, the list's energies can be several meV off.", "The magnetic order is undecided, since the lowest states are too close to rank with confidence. One of them has opposed spins and no net moment, and the values are for another.", "This is the lowest state found from eight collinear starts. The list's distances and energies, per Ce, are from rougher runs with fewer k-points, on the structure relaxed from parallel spins. With the two compared states relaxed and with the full k-points, the best other state (spins opposed in half of the pairs at 3.73 Å, half at 4.08 Å and half at 6.69 Å) lies 0.1 meV per Ce higher. The list leaves out further states, from +8.3 up.", "In its magnetic order, a distortion shifts atoms by up to 0.01 Å, which is averaged out in the structure that is given.", "The search for the ground state has two passes, and its times and messages cover both. That descent is used where it ends clearly lower. The competing phases had no such descent, so a magnetic one may have a lower state too, which would raise the crystal against it. Other runs, those with parallel spins too, may have ended in higher fillings of the orbitals with no warning, so the differences between the magnetic orders can be off either way.", "The filling of the orbitals can lower the symmetry, and so split sites and k-points that would be equivalent. The space group, polarity and names of k-points here are those of the structure with any slight distortion averaged out. To within 0.01 Å, the relaxed atoms themselves have the space group C2."]}}